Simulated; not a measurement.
{"formula": "Ba2CaTe3", "space_group": "P-3m1", "property": "point defect", "of": {"defect": "Te vacancy", "site": ["Te", "2d", "1/3", "2/3", 0.8551]}, "method": {"name": "DD-RSH-CAM supercell at one k-point, with the atoms held where r²SCAN+rVV10 left them after a search in PBEsol, and corrected for its size", "program": "VASP 6.6.1, with our DFT code for the band gap and the permittivities, and pydefect 0.10.1 for the correction", "known_error": "Seven anion vacancies' levels were 0.2 eV from measured ones on average."}, "notes": ["Charges from +2 to 0 were calculated, in a supercell of 48 atoms whose images lie 9.6 Å apart. There, at one mean-value k-point, away from Γ, VASP relaxed seven defect structures with PBEsol, and then, with r²SCAN+rVV10, the best at each charge that the defect held. A relaxation stops, often at its first step in the second functional, once it is predicted to gain under 4 meV more in the first or 8 meV in the second, and that gain is counted. One that runs out of steps may have up to 50 meV left. The size correction (after Kumagai and Oba) uses a static permittivity of 11.4 to 11.5 by axis. Of two sites it is on the one that is lowest at a charge of +2, by 0.19 eV in PBEsol. Its other charges were started only there, and on another site its levels may differ.", "The exact exchange is cut off at 7.7 Å, the radius of a sphere of the supercell's volume, but the nearest images lie only 9.6 Å apart. A bond's or an ion's electrons spread over an Å or two, so they partly exchange with their own copies, which lowers the valence band, and can put a level in DD-RSH-CAM too high in the gap by perhaps 0.2 eV.", "The remaining notes are on the crystal's structure and ground state.", "The gap in r²SCAN+rVV10 is typically 20 to 30% too narrow, by our tests.", "With spin–orbit coupling a gap in r²SCAN+rVV10 is usually too narrow, so it needn't be nearer the real one than the gap without."], "caution": "Some of these results are doubtful; see the notes after them.", "structure": {"cell": {"a": 4.797, "c": 11.804}, "sites": [["Ba", "2d", "1/3", "2/3", 0.3227], ["Ca", "1a", 0, 0, 0], ["Te", "1b", 0, 0, 0.5], ["Te", "2d", "1/3", "2/3", 0.8551]], "relaxed_in": "r²SCAN+rVV10", "starting_structure": "a calculated one from the Open Quantum Materials Database"}, "values": {"stable_charges": null, "transition_levels": null}, "ground_state": {"method": "r²SCAN+rVV10", "program": "our DFT code", "energy_above_hull_meV_per_atom": 24, "magnetic_order": "none"}, "notes_on_the_results": {"notes": ["VASP then ran DD-RSH-CAM on three of the defect's structures and on the perfect cell, with the atoms held. Those are the states that were stable in r²SCAN or might become so, and the hybrid hasn't tested any other charge. The valence-band top is the perfect cell's highest level, moved by r²SCAN's step from its k-point to the true top, and the gap of 2.6 eV is DD-RSH-CAM's by our DFT code. These values leave out spin–orbit coupling, which narrows the ground state's gap by 0.24 eV. DD-RSH-CAM's share of exact exchange falls from 100% at short range to 18% at long range, which is the inverse of the crystal's electronic permittivity, and is half way between at 0.4 Å.", "Its levels in DD-RSH-CAM aren't settled, since the exact exchange reaches too far for a supercell of this shape.", "Counting from the valence-band top, the study from r²SCAN+rVV10's energies, in HSE06's gap of 2.2 eV, has (+2/+1) at 1.09 eV; (+1/0) at 2.10 eV. That puts (+2/+1) 1.09 eV and (+1/0) 0.08 eV below HSE06's conduction-band bottom.", "These further numbers aren't settled. By DD-RSH-CAM's own states, at +2, +1 and 0, (+2/+1) lies 1.11 eV below the conduction-band bottom, and (+1/0) lies 0.25 eV below the conduction-band bottom."]}, "run_times": {"this_property": ["Our DFT code, r²SCAN DFPT permittivity and Born charges with their ground state (6 atoms, 72 k-points, further k-points of its own for the field's response): 33 s on 4 vCPUs (Intel Xeon).", "Our DFT code, RPA@r²SCAN dielectric matrix at one q-point with its ground state (6 atoms, 4 k-points, 981 empty bands, 150 eV screening cutoff): 17 s on 16 vCPUs (Intel Xeon).", "Our DFT code, DD-RSH-CAM single point (6 atoms, 50 k-points): 50 s on 16 vCPUs (Intel Xeon).", "Our DFT code, DD-RSH-CAM's screened stand-in single point with band energies (6 atoms, 50 k-points, bands at 1 k-point): 78 s on 16 vCPUs (Intel Xeon).", "Our DFT code, r²SCAN single point, 2 runs (6 atoms): 6 s (50 k-points) and 13 s (243 k-points) on 4 vCPUs (AMD EPYC).", "Our DFT code, r²SCAN single point with band energies, 2 runs (6 atoms, 50 k-points): 10 s (bands at 20 k-points) and 15 s (bands at 52 k-points) on 4 vCPUs (AMD EPYC).", "Our DFT code, HSE06 single point with band energies (6 atoms, 50 k-points, bands at 1 k-point): 29 s on 16 vCPUs (AMD EPYC).", "Our DFT code, r²SCAN single point with band energies (6 atoms, 72 k-points, bands at 4 k-points): 6 s on 4 vCPUs (AMD EPYC).", "Our DFT code, r²SCAN DFPT Γ-point phonons, permittivity and Born charges with their ground state (6 atoms, 72 k-points, further k-points of its own for the field's response): 21 s on 16 vCPUs (AMD EPYC).", "pydefect, finite-size charge corrections, 9 runs: 2 to 3 s each on 4 vCPUs, summing to 21 s.", "Its runs, timed or not, include those on the perfect crystal, and the semilocal search for the defect's structures."]}}